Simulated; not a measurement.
{"formula": "CsTlCoBr4", "space_group": "P2_1/m", "property": "effective masses", "method": {"name": "r²SCAN+U+rVV10 without spin–orbit coupling or phonons, as the bare bands' conductivity masses, averaged over each edge's carriers at 300 K", "program": "The DFT code and BoltzTraP2 26.3.1"}, "notes": ["A carrier's mass is the harmonic mean over directions.", "The distance to the next band is the least at one k-point, among the states within 0.1 eV of the edge.", "The masses are averaged over magnetic domains.", "Spin–orbit coupling on its heavy atoms can change the masses markedly.", "The moments are held in their order, which a real crystal may have lost at 300 K. Another order, even of nearly the same energy, can halve or double a heavy mass.", "Values are capped at 50 mₑ. A heavier mass is only rough, and the interpolation's noise can make it far too light.", "These masses can depend strongly on the U, and with the same U two codes differed by a quarter in one of our tests. Real carriers in such a crystal may hop as small polarons, which are left out.", "The remaining notes are on the crystal's structure and ground state.", "In our tests on five chlorides and bromides, the gap in r²SCAN with a U was up to 1.5 eV too narrow.", "r²SCAN+U+rVV10 can choose the wrong magnetic order, or give one to a crystal that really has none."], "caution": "Some of these results are doubtful; see the notes after them.", "structure": {"cell": {"a": 6.661, "b": 7.46, "c": 10.373, "beta": 112.95}, "sites": [["Cs", "2e", 0.1696, 0.25, 0.4054], ["Tl", "2e", 0.3109, 0.25, 0.972], ["Co", "2e", 0.6711, 0.25, 0.7888], ["Br", "2e", 0.8716, 0.25, 0.0401], ["Br", "2e", 0.8936, 0.25, 0.6546], ["Br", "4f", 0.4438, -0.012, 0.7311]], "relaxed_in": "r²SCAN+U+rVV10 (U = 2.3 eV on Co)", "starting_structure": "a calculated one from the Alexandria database"}, "values": {"electron_mass_mₑ": 44, "electron_masses_by_direction_mₑ": {"at 6° from c": 31, "at 6° from the normal to the bc plane": 49, "along b": "over 50"}, "electron_density_of_states_mass_mₑ": 12, "effective_density_of_conduction_states_at_300_K_per_cm3": 1e+21, "distance_to_the_next_conduction_band_of_its_spin_eV": 0.01, "hole_mass_mₑ": 1.3, "hole_masses_by_direction_mₑ": {"at 2° from the normal to the bc plane": 0.85, "at 2° from c": 1.2, "along b": 3.2}, "hole_density_of_states_mass_mₑ": 1.4, "effective_density_of_valence_states_at_300_K_per_cm3": 4.1e+19, "distance_to_the_next_valence_band_of_its_spin_eV": 0.21}, "ground_state": {"method": "r²SCAN+U+rVV10", "program": "dft", "energy_above_hull_meV_per_atom": 5, "magnetic_order": "antiferromagnetic"}, "notes_on_the_results": {"notes": ["Electrons: 30.9 mₑ at 6° from c, 49.0 at 6° from the normal to the bc plane and 65 along b, with a harmonic mean of 44.1. Their density-of-states mass, with all bands and valleys, is 11.8 mₑ. At the edge's own wavevector, the next band of its spin lies 0.08 eV higher. Among the states within 0.1 eV of the edge, that vertical distance falls to about 0.01 eV.", "The magnetic cell is twice as large as the crystal's primitive cell. That folds the bands, so the next band can be the same one, brought from another wavevector."], "on_the_method": {"known_error": "We have no test on magnets or on bands as narrow as its electrons', whose masses depend strongly on the functional and the U, and whose real carriers often hop as small polarons."}}, "run_times": {"this_property": ["r²SCAN+U+rVV10 single point with band energies, 6 runs (28 atoms, 48 k-points, spin-polarised): from 42 s (bands at 1 k-point) to 9.6 min (bands at 320 k-points) on 16 vCPUs, summing to 25 min.", "BoltzTraP2, band interpolation and Boltzmann transport (28 atoms, 20 bands, 504 irreducible k-points): 6 s on 4 vCPUs (Intel Xeon).", "Together these used 6.5 vCPU-hours."]}}